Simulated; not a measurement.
{"formula": "Cu2MnIn", "space_group": "Fm-3m", "property": "relaxed structure and ground state", "method": {"name": "r²SCAN", "program": "ABINIT 10.8.3", "in_general": "The crystal is relaxed with density functional theory in ABINIT, a plane-wave PAW code, using r²SCAN, a meta-GGA functional, with spin. DFT starts from a learned potential's guess (PET-MAD or PET-OMat) where that lies near the starting structure, and from the starting structure too where the guess goes far. A few collinear magnetic orders are tried wherever a moment survives, and the relaxation keeps the starting symmetry unless such an order lowers it. All this is at 0 K, for perfectly ordered crystals, without zero-point energy, spin–orbit coupling, a Hubbard U or long-range dispersion forces. ABINIT's PAW files are the JTH set, which was made with PBE.", "caveats": ["In our tests r²SCAN made most magnetic metals' net moments too large, a few by over half. A weak moment can be several times too large, and even a large one may not be real."]}, "notes": ["In our tests r²SCAN made most magnetic metals' net moments too large, a few by over half. A weak moment can be several times too large, and even a large one may not be real."], "structure": {"cell": {"a": 6.177}, "sites": [["Cu", "8c", 0.25, 0.25, 0.25], ["Mn", "4a", 0, 0, 0], ["In", "4b", 0.5, 0.5, 0.5]], "relaxed_in": "r²SCAN", "starting_structure": "a measured one from the Crystallography Open Database", "before_relaxation": {"space_group": "Fm-3m", "cell": {"a": 6.187}, "sites": [["Cu", "8c", 0.25, 0.25, 0.25], ["Mn", "4a", 0, 0, 0], ["In", "4b", 0.5, 0.5, 0.5]]}}, "values": {"volume_Å3_per_atom": 14.73, "density_g_per_cm3": 8.36, "formation_energy_eV_per_atom": -0.057, "band_gap_eV": 0.0, "magnetic_order": "ferromagnetic", "net_spin_moment_μB_per_formula_unit": 4.05, "largest_atomic_spin_moment_μB": 3.99}, "measured": ["Measured at an unlisted temperature: a = 6.187 Å (Physica Status Solidi, Sectio A: Applied Research 3, 959, 1970; COD 1524976). The relaxed volume is 0.5% smaller."], "notes_on_the_results": {"notes": ["Relaxed Cu₂MnIn: space group Fm-3m, 4 atoms in the primitive cell, 14.73 Å³ per atom, 8.36 g/cm³", "Neighbours: Cu has 4 In at 2.67 Å, 4 Mn at 2.67 Å and 6 Cu at 3.09 Å. Mn has 8 Cu at 2.67 Å and 6 In at 3.09 Å. In has 8 Cu at 2.67 Å and 6 Mn at 3.09 Å.", "Formation energy: −0.057 eV per atom, from fcc Cu (space group Fm-3m), antiferromagnetic δ-Mn (space group Im-3m, lower in r²SCAN than its usual form) and fcc In (space group Fm-3m).", "Magnetism: ferromagnetic, with a net moment of 4.05 μB per formula unit (μ₀M = 0.802 T). The moments within atomic spheres, whose radii are about 0.4 of each atom's shortest bond and so grow with it, are Mn 3.99, In −0.04 μB.", "This is the lowest state found from five collinear starts. On the structure relaxed from parallel spins, rougher runs with fewer k-points give the states these energies in meV per Mn, by the share of Mn–Mn pairs that are opposed: parallel, 0; 2/3 at 4.36 Å and none at 6.17 Å, +28; 1/3 at 4.36 Å and 1/3 at 6.17 Å, +66; 2/3 at 4.36 Å and 1/3 at 6.17 Å, +143. With each relaxed and with the full k-points, the best other state lies 54 meV per Mn higher. The list leaves out further states, from +146 up.", "Band gap (r²SCAN): none, so it is a metal. The density of states at the Fermi level, averaged over about 0.1 eV, is 0.33 per eV per atom. Its spin polarisation is 22%, in favour of the minority spin."]}, "run_times": {"this_calculation": ["ABINIT, r²SCAN single point, 10 runs (spin-polarised): from 74 s (4 atoms, 5×5×5 k-mesh, light settings) to 25 min (16 atoms, 128 k-points, light settings) on 16 vCPUs, summing to 1.9 h.", "The learned potential PET-OMat, finite-difference Hessian to precondition DFT's relaxation, 5 runs: from 6 s (4 atoms) to 8 s (8 atoms) on 4 vCPUs (AMD EPYC), summing to 37 s.", "ABINIT, r²SCAN relaxation, 6 runs (spin-polarised): from 2.3 min (4 atoms, 7×7×7 k-mesh, 2 steps) to 28 min (8 atoms, 392 k-points, 3 steps) on 16 vCPUs (Intel Xeon), summing to 83 min.", "ABINIT, r²SCAN single point with band energies (4 atoms, 12×12×12 k-mesh, bands at 72 k-points, spin-polarised): 5.6 min on 16 vCPUs (Intel Xeon).", "Together these used 54 vCPU-hours."]}}